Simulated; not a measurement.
{"formula": "Ba3Hf2MoO9", "space_group": "C2/m", "property": "infrared spectrum", "method": {"name": "r²SCAN+U (U = 2.7 eV on Mo), from the harmonic vibrations at Γ and the Born charges, with those charges from Berry phases, and with the electronic permittivity in HSE06", "program": "dft", "known_error": "In our tests of r²SCAN on 200 measured infrared and Raman lines of 41 crystals, half of the frequencies were within 1.6% and nine in ten within 7%, soft ones worst, but no intensity was compared with a measurement; none of those tests was on a magnet."}, "notes": ["In our tests HSE06's electronic permittivity was 5% below the measured one in MnO, and 7 to 25% below PBEsol+U's in four oxides.", "By symmetry, the optical modes are 9Ag + 6Bg, seen in Raman spectra alone; and 11Au + 16Bu, seen in infrared spectra alone.", "Only a few kinds of bond are examined in naming a mode's motion, so it may also stretch others.", "The lines are at their harmonic, transverse frequencies. Stability away from Γ wasn't calculated. Intensities are areas, averaged over directions and for a mole of the formula as it's written. A relative one has the largest as 100, and is null where symmetry forbids the line. Brackets give the direction of the field that is absorbed. Only the main shares of the kinetic energy are given.", "The values leave out spin–orbit coupling.", "The remaining notes are on the crystal's structure and ground state.", "The gap in r²SCAN+U may be too narrow, but a U on Mo or W can also open a gap in a crystal that is really a metal.", "r²SCAN+U can choose the wrong magnetic order, or give one to a crystal that really has none.", "With a U, an order of the d orbitals can distort a crystal far more than it really does."], "caution": "Some of these results are doubtful; see the notes after them.", "structure": {"cell": {"a": 10.204, "b": 5.84, "c": 7.188, "beta": 90.74}, "sites": [["Ba", "2a", 0, 0, 0], ["Ba", "4i", 0.3327, 0, 0.664], ["Hf", "4i", 0.333, 0, 0.1683], ["Mo", "2c", 0, 0, 0.5], ["O", "2b", 0, 0.5, 0], ["O", "4e", 0.25, 0.25, 0], ["O", "4i", 0.1698, 0, 0.3343], ["O", "8j", 0.0798, 0.2457, 0.6643]], "relaxed_in": "r²SCAN+U (U = 2.7 eV on Mo)", "starting_structure": "a calculated one from the Alexandria database"}, "values": {"infrared_active_lines": 27, "strongest_line_cm-1": 195, "its_intensity_km_per_mol": 2753, "total_intensity_km_per_mol": 18879, "highest_polar_longitudinal_frequency_cm-1": 798, "lines": [{"frequency_cm-1": 95, "symmetry": "Bu (⊥ b)", "relative_intensity": 0, "raman_active": false, "kinetic_energy": "Ba 92%"}, {"frequency_cm-1": 97, "symmetry": "Ag", "relative_intensity": null, "raman_active": true, "kinetic_energy": "Ba 87%"}, {"frequency_cm-1": 98, "symmetry": "Bg", "relative_intensity": null, "raman_active": true, "kinetic_energy": "Ba 92%"}, {"frequency_cm-1": 99, "symmetry": "Ag", "relative_intensity": null, "raman_active": true, "kinetic_energy": "Ba 90%"}, {"frequency_cm-1": 102, "symmetry": "Bu (⊥ b)", "relative_intensity": 0, "raman_active": false, "kinetic_energy": "Ba 92%"}, {"frequency_cm-1": 103, "symmetry": "Au (∥ b)", "relative_intensity": 0, "raman_active": false, "kinetic_energy": "Ba 92%"}, {"frequency_cm-1": 117, "symmetry": "Au (∥ b)", "relative_intensity": 14, "raman_active": false, "kinetic_energy": "Ba 61%, Hf 19%"}, {"frequency_cm-1": 117, "symmetry": "Bu (⊥ b)", "relative_intensity": 15, "raman_active": false, "kinetic_energy": "Ba 60%, Hf 19%"}, {"frequency_cm-1": 123, "symmetry": "Bu (⊥ b)", "relative_intensity": 13, "raman_active": false, "kinetic_energy": "Ba 59%, Hf 22%"}, {"frequency_cm-1": 146, "symmetry": "Au (∥ b)", "relative_intensity": 2, "raman_active": false, "kinetic_energy": "O 90%"}, {"frequency_cm-1": 147, "symmetry": "Bg", "relative_intensity": null, "raman_active": true, "kinetic_energy": "O 76%, Hf 20%"}, {"frequency_cm-1": 153, "symmetry": "Ag", "relative_intensity": null, "raman_active": true, "kinetic_energy": "O 57%, Hf 36%"}, {"frequency_cm-1": 154, "symmetry": "Bu (⊥ b)", "relative_intensity": 0, "raman_active": false, "kinetic_energy": "O 78%, Mo 16%"}, {"frequency_cm-1": 155, "symmetry": "Au (∥ b)", "relative_intensity": 1, "raman_active": false, "kinetic_energy": "O 93%"}, {"frequency_cm-1": 156, "symmetry": "Bg", "relative_intensity": null, "raman_active": true, "kinetic_energy": "O 90%"}, {"frequency_cm-1": 194, "symmetry": "Au (∥ b)", "relative_intensity": 98, "raman_active": false, "kinetic_energy": "O 73%, Hf 26%"}, {"frequency_cm-1": 195, "symmetry": "Bu (⊥ b)", "relative_intensity": 100, "raman_active": false, "kinetic_energy": "O 68%, Hf 30%"}, {"frequency_cm-1": 207, "symmetry": "Ag", "relative_intensity": null, "raman_active": true, "kinetic_energy": "Hf 81%"}, {"frequency_cm-1": 219, "symmetry": "Bg", "relative_intensity": null, "raman_active": true, "kinetic_energy": "Hf 62%, O 35%"}, {"frequency_cm-1": 224, "symmetry": "Bu (⊥ b)", "relative_intensity": 56, "raman_active": false, "kinetic_energy": "O 44%, Hf 36%, Mo 17%"}, {"frequency_cm-1": 227, "symmetry": "Ag", "relative_intensity": null, "raman_active": true, "kinetic_energy": "Hf 55%, O 42%"}, {"frequency_cm-1": 239, "symmetry": "Bu (⊥ b)", "relative_intensity": 3, "raman_active": false, "kinetic_energy": "O 70%, Mo 18%"}, {"frequency_cm-1": 244, "symmetry": "Au (∥ b)", "relative_intensity": 6, "raman_active": false, "kinetic_energy": "O 77%"}, {"frequency_cm-1": 268, "symmetry": "Au (∥ b)", "relative_intensity": 2, "raman_active": false, "kinetic_energy": "O 99%"}, {"frequency_cm-1": 282, "symmetry": "Bu (⊥ b)", "relative_intensity": 45, "raman_active": false, "kinetic_energy": "O 50%, Mo 48%"}, {"frequency_cm-1": 288, "symmetry": "Au (∥ b)", "relative_intensity": 33, "raman_active": false, "kinetic_energy": "Mo 54%, O 44%"}, {"frequency_cm-1": 316, "symmetry": "Bu (⊥ b)", "relative_intensity": 46, "raman_active": false, "kinetic_energy": "O 52%, Mo 48%"}, {"frequency_cm-1": 323, "symmetry": "Bg", "relative_intensity": null, "raman_active": true, "kinetic_energy": "O 98%"}, {"frequency_cm-1": 347, "symmetry": "Ag", "relative_intensity": null, "raman_active": true, "kinetic_energy": "O 97%"}, {"frequency_cm-1": 366, "symmetry": "Bu (⊥ b)", "relative_intensity": 1, "raman_active": false, "kinetic_energy": "O 93%"}, {"frequency_cm-1": 370, "symmetry": "Au (∥ b)", "relative_intensity": 0, "raman_active": false, "kinetic_energy": "O 96%"}, {"frequency_cm-1": 397, "symmetry": "Ag", "relative_intensity": null, "raman_active": true, "kinetic_energy": "O 97%"}, {"frequency_cm-1": 409, "symmetry": "Bu (⊥ b)", "relative_intensity": 0, "raman_active": false, "kinetic_energy": "O 91%"}, {"frequency_cm-1": 505, "symmetry": "Bu (⊥ b)", "relative_intensity": 75, "raman_active": false, "kinetic_energy": "O 99%", "motion": "stretches Hf–O"}, {"frequency_cm-1": 514, "symmetry": "Au (∥ b)", "relative_intensity": 81, "raman_active": false, "kinetic_energy": "O 98%", "motion": "stretches Hf–O and Mo–O"}, {"frequency_cm-1": 516, "symmetry": "Bu (⊥ b)", "relative_intensity": 83, "raman_active": false, "kinetic_energy": "O 98%", "motion": "stretches Hf–O and Mo–O"}, {"frequency_cm-1": 542, "symmetry": "Bg", "relative_intensity": null, "raman_active": true, "kinetic_energy": "O 100%", "motion": "stretches Hf–O and Mo–O"}, {"frequency_cm-1": 563, "symmetry": "Bu (⊥ b)", "relative_intensity": 4, "raman_active": false, "kinetic_energy": "O 99%", "motion": "stretches Hf–O"}, {"frequency_cm-1": 573, "symmetry": "Au (∥ b)", "relative_intensity": 4, "raman_active": false, "kinetic_energy": "O 99%", "motion": "stretches Hf–O"}, {"frequency_cm-1": 588, "symmetry": "Ag", "relative_intensity": null, "raman_active": true, "kinetic_energy": "O 99%", "motion": "stretches Hf–O and Mo–O"}, {"frequency_cm-1": 772, "symmetry": "Ag", "relative_intensity": null, "raman_active": true, "kinetic_energy": "O 99%", "motion": "stretches Hf–O and Mo–O"}, {"frequency_cm-1": 798, "symmetry": "Bu (⊥ b)", "relative_intensity": 0, "raman_active": false, "kinetic_energy": "O 98%", "motion": "stretches Hf–O"}]}, "ground_state": {"method": "r²SCAN+U", "program": "dft", "energy_above_hull_meV_per_atom": 5, "magnetic_order": "antiferromagnetic"}, "notes_on_the_results": {"notes": ["The second strongest line, at 194 cm⁻¹, is 98% as strong as the strongest, so a small error could make them change places.", "The Born charges, as means over directions and each element's atoms, are 2.76 for Ba, 6.08 for Hf, 5.23 for Mo and −2.85 for O. A line's dipole needn't follow from the mean Born charges, since their principal values run from 4.07 to 5.93 for Mo and from −4.93 to −1.72 for O.", "The remaining notes are on the crystal's structure and ground state.", "The crystal's relaxation began in space group P-3m1 with 15 atoms in the primitive cell, and didn't keep that symmetry."]}, "run_times": {"this_property": ["r²SCAN+U finite-difference Γ-point phonons with their ground state (30 atoms, 60 k-points, spin-polarised): 35 min on 16 vCPUs (AMD EPYC).", "r²SCAN+U single point with Berry-phase polarisation, 28 runs (30 atoms, 7×7×7 k-mesh, spin-polarised): 2.2 to 12 min each on 16 vCPUs, summing to 2.6 h.", "HSE06 single point (30 atoms, 24 k-points, spin-polarised): 15 min on 16 vCPUs (AMD EPYC).", "HSE06 DFPT permittivity and Born charges with their ground state (30 atoms, 24 k-points, spin-polarised): 68 min on 32 vCPUs (Intel Xeon).", "Together these used 92 vCPU-hours."]}}